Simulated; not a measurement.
{"material": "amorphous Dy₀.₇Hf₀.₃O₁.₂N₀.₃ on GaN", "family": "amorphous insulators on GaN and silicon carbide", "design": {"channel": "GaN", "host": "Dy", "guest": "Hf", "share": 0.3, "nitrogen": 0.2}, "what": "one cell of amorphous Dy₀.₇Hf₀.₃O₁.₂N₀.₃", "formula": "Dy28Hf12N12O48", "method": "Quenched from the melt with the learned potential PET-MAD, which also gave the vibrations, and relaxed with its cell in r²SCAN (our DFT code). The gap with vibrations is from one snapshot, so its difference from the gap at rest is noisy. A gap is at Γ. It passes over one filled level for every 20 anions, and up to as many empty ones that are spread over fewer than ten atoms. The optical permittivity is from r²SCAN in VASP.", "check_against_measurements": {"summary": "Barriers for holes were compared with 18 photoemission values from three groups, mostly of simple oxides on GaN. A change of insulator within one group's values was 0.63 eV off, against 1.03 eV for predicting no change, but among the metal oxides alone it was hardly better than predicting no change. Barriers for electrons failed the same check (1.6 eV off, no better than no change), and oxynitrides, the interface's own dipole and the other properties are unchecked.", "properties": {"barrier for holes": {"bar": "missed, with an error in a change of 0.63 eV, where 0.5 was allowed and predicting no change gives 1.03", "least_change_taken_as_resolved": "0.65 eV"}}, "failed": {"barrier for electrons": "an error in a change of 1.63 eV, against a bar of 0.50 and 1.60 for predicting no change"}}, "known_limit": "Against 12 measured cases on GaN and SiC, ten of this method's conduction edges were within about 0.8 eV, as often high as low. MgO's was about 3 eV too low, and that of an oxide of Al and Ti 1.5 eV too high. So a change in the barrier for electrons between insulators was no better than predicting none. Where our DFT code holds a lanthanide's 4f shell in the core, it uses pslibrary's PAW files with an added f projector. That projector was set by agreement with VASP, so a repeat in VASP isn't wholly independent.", "caveats": ["The learned potential treated Dy as Y. DFT has Dy with its 4f shell in the core, so the edges leave out any 4f levels.", "By our own rule, a cell is partly crystallised if its cations' strongest Bragg peak is over half a perfect crystal's. Glassy ones have 0.15 to 0.4 of it, and some lie between.", "The hybrid's gaps of these glasses can miss those of real films by about 2 eV either way. Silica's is 9.9 eV against a measured 8.9 (Afanas'ev and Stesmans, 2000), and MgO's barriers on GaN are 2.3 eV for holes and 0.1 for electrons, against a measured 1.2 and 2.8 (Supardan and colleagues, 2019)."], "quench_ps": 13.8, "partly_crystallised": false, "density_g_cm3": 8.242, "optical_permittivity_zz": 4.243, "gap_ev": {"r2scan": 3.187, "hse06": 4.027, "dielectric_dependent_pbe0": 4.644, "dielectric_dependent_pbe0_with_vibrations": 4.377}, "cations": {"Dy": {"anions_around": 6.071, "median_bond_angstrom": 2.303}, "Hf": {"anions_around": 5.417, "median_bond_angstrom": 2.091}}, "largest_force_left_ev_angstrom": 0.054, "structure_from_learned_potential": {"lattice_angstrom": [[11.607, 0.0, 0.0], [0.0, 11.607, 0.0], [0.0, 0.0, 11.607]], "sites_fractional": [["Hf", 0.2069, 0.3833, 0.6811], ["Hf", 0.1029, 0.5508, 0.948], ["O", 0.8048, 0.2769, 0.483], ["Dy", 0.8155, 0.2822, 0.2864], ["Dy", 0.2479, 0.4544, 0.1886], ["O", 0.9599, 0.637, 0.4594], ["Hf", 0.7211, 0.1827, 0.7895], ["Dy", 0.3192, 0.9208, 0.2689], ["O", 0.0039, 0.6157, 0.0883], ["O", 0.831, 0.8416, 0.376], ["Dy", 0.3686, 0.5415, 0.871], ["N", 0.8911, 0.2104, 0.8134], ["Hf", 0.631, 0.5033, 0.2685], ["Dy", 0.9194, 0.96, 0.237], ["O", 0.336, 0.5994, 0.4917], ["O", 0.1305, 0.957, 0.7012], ["N", 0.3899, 0.4204, 0.6928], ["Hf", 0.0943, 0.7268, 0.209], ["O", 0.2836, 0.0419, 0.1071], ["O", 0.765, 0.0326, 0.7], ["Dy", 0.6797, 0.8554, 0.6455], ["Dy", 0.4938, 0.0858, 0.5836], ["Hf", 0.9538, 0.8148, 0.4925], ["N", 0.6067, 0.2348, 0.65], ["O", 0.6403, 0.3176, 0.2354], ["O", 0.6118, 0.7535, 0.4954], ["N", 0.204, 0.0741, 0.3562], ["O", 0.1986, 0.4689, 0.8321], ["Dy", 0.4336, 0.0727, 0.9876], ["O", 0.2515, 0.5578, 0.0324], ["Dy", 0.6612, 0.5933, 0.8802], ["O", 0.6435, 0.9975, 0.4857], ["Dy", 0.7235, 0.9617, 0.9924], ["O", 0.1193, 0.3335, 0.1152], ["Dy", 0.7646, 0.6275, 0.4766], ["Dy", 0.428, 0.7493, 0.5555], ["Dy", 0.9602, 0.032, 0.7595], ["Hf", 0.2445, 0.0912, 0.765], ["O", 0.0005, 0.8402, 0.1064], ["Dy", 0.425, 0.4413, 0.4992], ["O", 0.2934, 0.2908, 0.2745], ["O", 0.0681, 0.8361, 0.3422], ["Hf", 0.2815, 0.2033, 0.4488], ["Dy", 0.9575, 0.6354, 0.6897], ["Dy", 0.8778, 0.4011, 0.7873], ["Dy", 0.4577, 0.8218, 0.8343], ["O", 0.8116, 0.4969, 0.6246], ["O", 0.8093, 0.4793, 0.2772], ["O", 0.1098, 0.7531, 0.5953], ["N", 0.4019, 0.1621, 0.8177], ["O", 0.8874, 0.9282, 0.8977], ["O", 0.6523, 0.1362, 0.942], ["O", 0.8534, 0.5911, 0.8596], ["N", 0.6905, 0.3669, 0.8221], ["N", 0.4549, 0.2165, 0.4284], ["O", 0.4868, 0.6671, 0.9557], ["O", 0.3266, 0.861, 0.4502], ["Dy", 0.9098, 0.7544, 0.9612], ["Dy", 0.9973, 0.2298, 0.9881], ["O", 0.1487, 0.2354, 0.7272], ["N", 0.0761, 0.7043, 0.8548], ["Dy", 0.6462, 0.8717, 0.3407], ["O", 0.9839, 0.421, 0.9424], ["N", 0.8426, 0.7621, 0.6157], ["O", 0.8542, 0.1079, 0.3276], ["O", 0.6739, 0.5044, 0.077], ["Hf", 0.6992, 0.3719, 0.5723], ["Hf", 0.4922, 0.3103, 0.7783], ["O", 0.637, 0.6741, 0.2645], ["O", 0.8375, 0.2984, 0.0942], ["O", 0.9683, 0.9877, 0.5421], ["O", 0.156, 0.5812, 0.2888], ["O", 0.7222, 0.7526, 0.991], ["O", 0.4541, 0.4523, 0.2609], ["O", 0.6029, 0.7147, 0.7509], ["O", 0.4933, 0.8798, 0.229], ["O", 0.2281, 0.8056, 0.1506], ["O", 0.7431, 0.9333, 0.1698], ["Dy", 0.5657, 0.7558, 0.1013], ["Dy", 0.147, 0.9461, 0.0135], ["O", 0.4914, 0.9095, 0.6673], ["N", 0.2821, 0.9176, 0.8677], ["O", 0.2363, 0.3708, 0.5016], ["N", 0.2936, 0.0969, 0.5894], ["Dy", 0.1448, 0.5833, 0.4803], ["O", 0.1032, 0.0893, 0.8943], ["Dy", 0.8068, 0.0868, 0.5058], ["Dy", 0.1764, 0.9607, 0.5107], ["Hf", 0.4703, 0.2763, 0.2654], ["Dy", 0.8625, 0.4854, 0.0928], ["N", 0.6218, 0.4747, 0.454], ["O", 0.3349, 0.7057, 0.7362], ["O", 0.4817, 0.2089, 0.1076], ["O", 0.0742, 0.49, 0.6369], ["Dy", 0.6311, 0.3162, 0.0287], ["O", 0.4856, 0.4057, 0.9274], ["O", 0.0223, 0.0832, 0.1202], ["Hf", 0.1902, 0.8005, 0.7612], ["Dy", 0.1745, 0.1671, 0.1935], ["O", 0.5405, 0.9159, 0.9791]]}, "structure_after_r2scan": {"lattice_angstrom": [[11.659, 0.069, 0.252], [0.069, 11.532, 0.133], [0.252, 0.133, 11.438]], "sites_fractional": [["Hf", 0.2079, 0.3813, 0.6927], ["Hf", 0.1095, 0.5499, 0.953], ["O", 0.8088, 0.2879, 0.4826], ["Dy", 0.8185, 0.2839, 0.2816], ["Dy", 0.2618, 0.4617, 0.1819], ["O", 0.9816, 0.6578, 0.4024], ["Hf", 0.7261, 0.182, 0.7878], ["Dy", 0.3077, 0.9125, 0.2715], ["O", 0.0065, 0.6056, 0.0988], ["O", 0.8297, 0.8399, 0.3733], ["Dy", 0.3772, 0.5429, 0.8602], ["N", 0.8971, 0.204, 0.8011], ["Hf", 0.6353, 0.5045, 0.2682], ["Dy", 0.9182, 0.9697, 0.2367], ["O", 0.333, 0.6017, 0.4952], ["O", 0.1311, 0.9518, 0.7001], ["N", 0.3908, 0.4088, 0.6914], ["Hf", 0.0744, 0.7176, 0.2371], ["O", 0.2832, 0.0328, 0.1041], ["O", 0.7588, 0.0212, 0.7123], ["Dy", 0.6772, 0.8515, 0.6401], ["Dy", 0.485, 0.0885, 0.5886], ["Hf", 0.9551, 0.8192, 0.4883], ["N", 0.6146, 0.2249, 0.6444], ["O", 0.6431, 0.3149, 0.2354], ["O", 0.6146, 0.7563, 0.4892], ["N", 0.2093, 0.0856, 0.3547], ["O", 0.2039, 0.5021, 0.8113], ["Dy", 0.4386, 0.0725, 0.9913], ["O", 0.2629, 0.5584, 0.0188], ["Dy", 0.6612, 0.5911, 0.8794], ["O", 0.6391, 0.0011, 0.4875], ["Dy", 0.7187, 0.9567, 0.9876], ["O", 0.1378, 0.3422, 0.0974], ["Dy", 0.7706, 0.6353, 0.4588], ["Dy", 0.4288, 0.7518, 0.5523], ["Dy", 0.9557, 0.0176, 0.7591], ["Hf", 0.2398, 0.0854, 0.7766], ["O", 0.9931, 0.832, 0.1215], ["Dy", 0.4276, 0.4438, 0.4964], ["O", 0.2964, 0.2976, 0.2724], ["O", 0.0738, 0.8658, 0.3467], ["Hf", 0.2748, 0.2143, 0.4495], ["Dy", 0.9532, 0.6385, 0.7048], ["Dy", 0.8966, 0.3949, 0.7684], ["Dy", 0.4543, 0.8228, 0.8354], ["O", 0.8176, 0.5048, 0.6156], ["O", 0.8103, 0.4808, 0.2676], ["O", 0.0954, 0.7399, 0.5988], ["N", 0.4071, 0.1483, 0.8127], ["O", 0.885, 0.9175, 0.904], ["O", 0.6486, 0.1373, 0.9416], ["O", 0.8513, 0.5859, 0.8751], ["N", 0.6971, 0.3669, 0.8005], ["N", 0.4485, 0.2241, 0.4345], ["O", 0.4856, 0.6637, 0.9562], ["O", 0.3178, 0.867, 0.4608], ["Dy", 0.9059, 0.7491, 0.9808], ["Dy", 0.0163, 0.2281, 0.9711], ["O", 0.1617, 0.2518, 0.794], ["N", 0.0716, 0.7097, 0.8661], ["Dy", 0.6464, 0.882, 0.3356], ["O", 0.9943, 0.4205, 0.9266], ["N", 0.8407, 0.7495, 0.606], ["O", 0.8385, 0.1079, 0.3336], ["O", 0.6711, 0.502, 0.0718], ["Hf", 0.7021, 0.3811, 0.5798], ["Hf", 0.495, 0.3007, 0.7765], ["O", 0.6437, 0.6757, 0.2625], ["O", 0.842, 0.2963, 0.0832], ["O", 0.9583, 0.9891, 0.5479], ["O", 0.1707, 0.5772, 0.2925], ["O", 0.7151, 0.7525, 0.9931], ["O", 0.4585, 0.4568, 0.2635], ["O", 0.5994, 0.7117, 0.7485], ["O", 0.4866, 0.8748, 0.2353], ["O", 0.215, 0.7936, 0.1658], ["O", 0.7452, 0.9436, 0.1666], ["Dy", 0.5567, 0.7495, 0.1036], ["Dy", 0.1456, 0.9307, 0.0242], ["O", 0.4876, 0.9067, 0.6627], ["N", 0.2763, 0.9095, 0.8681], ["O", 0.228, 0.3809, 0.5074], ["N", 0.2747, 0.1143, 0.5982], ["Dy", 0.1473, 0.5739, 0.4847], ["O", 0.0909, 0.0662, 0.8931], ["Dy", 0.7934, 0.0982, 0.5162], ["Dy", 0.166, 0.9712, 0.5087], ["Hf", 0.4717, 0.279, 0.2676], ["Dy", 0.8614, 0.482, 0.0737], ["N", 0.6223, 0.4816, 0.457], ["O", 0.3387, 0.7065, 0.7341], ["O", 0.4822, 0.208, 0.1103], ["O", 0.0562, 0.4756, 0.6476], ["Dy", 0.6332, 0.3139, 0.0295], ["O", 0.492, 0.3994, 0.9229], ["O", 0.0315, 0.0888, 0.1235], ["Hf", 0.1891, 0.7961, 0.7621], ["Dy", 0.185, 0.1723, 0.1852], ["O", 0.536, 0.9115, 0.9806]]}, "run_times": ["r²SCAN and HSE06 on the channel's crystal in our DFT code (4 atoms): 11 s on 16 vCPUs (Intel Xeon).", "melt, quench and vibrations of the glass with PET-MAD, 6 runs (100 atoms): 1,062 to 2,662 s each on 4 vCPUs (AMD EPYC, Intel Xeon).", "r²SCAN relaxation of the glass in our DFT code, 6 runs (100 atoms): 320 to 620 s each on 16 vCPUs (Intel Xeon).", "levels of the glass in our DFT code, once with HSE06 and twice with dielectric-dependent PBE0, 6 runs (100 atoms): 466 to 800 s each on 16 vCPUs (Intel Xeon).", "melt and quench of the insulator on the channel with PET-MAD, 10 runs (284 atoms): 561 to 2,391 s each on 16 vCPUs (AMD EPYC, Intel Xeon).", "r²SCAN relaxation of the stack in our DFT code, 10 runs (374 atoms): 471 to 1,195 s each on 16 vCPUs (Intel Xeon)."]}